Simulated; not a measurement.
{"formula": "AlN", "crystal": "AlN", "space_group": "P6_3mc", "property": "how much a point defect lowers the lattice thermal conductivity", "of": {"defect": "C on N's site", "site": "2b (0.3333, 0.6667, 0.3833)", "charge": 5, "unpaired_electrons": 0, "guest's_distance_from_that_site_in_r²SCAN_Å": 1.94, "masses_amu": {"C": 12.0, "N": 14.0}, "1e20_per_cm3_as_percent_of_the_atoms": 0.1}, "series": ["Defects on N's site in AlN, at a charge of +5, as scatterers of heat", "C on N's site in AlN, at each charge, as a scatterer of heat", "C on N's site in different crystals, at a charge of +5, as a scatterer of heat"], "method": {"programs": "VASP 6.6.1 for the forces, phono3py 4.13 for three-phonon scattering and the Boltzmann equation, FourPhonon 1.3 for four-phonon scattering, and our own scripts for the sum over the three lowest branches, isotope scattering (by Tamura's formula), relaxations, force constants and T-matrix", "steps": ["The defect's spin and starting structure were taken from a separate search of ours in VASP, among several structures.", "It was relaxed in r²SCAN in supercells of 72 and 192 sites, and from r²SCAN's structure in HSE06 and in PBEsol in 72, each at that method's own lattice constants, in a uniform background charge. Since one k-point can distort a defect in the small supercell, r²SCAN relaxed it there with 3 symmetric ones, and the force that one alone then leaves was taken out of the other two methods' relaxations. Its distances and stretching constants are given for the large supercell in r²SCAN, and for the small one in the other two.", "In each of those, force constants were calculated for the guest and its first neighbours, and for any far-moved or spin-bearing atoms and their neighbours, by moves of ±0.02 Å, with symmetry used for equivalent atoms. In r²SCAN's small supercell that was done for the nearest 21 atoms, out to about the second neighbours, and every method takes the outer ones' part from there. HSE06 and PBEsol take the change from the small supercell to the large one from r²SCAN. Further out, to about 9 Å, the change in the force constants comes from the defect's strain and the pure crystal's third-order constants.", "Each phonon's rate of scattering is the T-matrix's, which holds to all orders for one defect in an endless crystal (after Mingo and others, 2010). It's averaged over the defect's orientations, multiplied by the concentration, and added to the phonon's other rates. A rate that is given for a frequency is a weighted mean over the phonons within about 12% of it, each scaled to it as the fourth power (or within about 20% and as the square, for the pure crystal's). So near a sharp resonance it can be far from the rate at that very frequency. Mass and bonds interfere, so their separate parts don't add up to the whole. A resonance here is a frequency at which one scattering channel's phase shift rises through an odd multiple of π/2, where that channel scatters as strongly as it can. It may be sharp or very broad, and is counted only if the shift goes on by at least 0.1π before it falls back. The shifts are found with the crystal's spectrum smoothed over about 0.2% of its highest frequency, so a resonance that needs a sharper feature of that spectrum, such as a flat band's edge, isn't counted. In 200 tests on coarser grids of frequencies and wavevectors, 96% gave the same result within 3%. In the others the lowest resonance moved by up to 60%, or was found on only one grid.", "The pure crystal was relaxed in each method, at 0 K and with no thermal expansion. HSE06's was relaxed in r²SCAN with the hybrid's change in the forces and stress added, as found in a supercell of 72 atoms.", "Its harmonic force constants come from moving each atom by ±0.02 Å, in r²SCAN in a supercell of 192 atoms. HSE06's and PBEsol's are those, plus the method's own difference from r²SCAN in 72 atoms. Each supercell has one k-point, away from Γ, and a cutoff of 420 eV. The dipoles' long-range part has VASP's Born charges in PBEsol, and the electronic permittivity in r²SCAN from our DFT code. It's multiplied by 1.01 in HSE06 and 0.92 in PBEsol, as fitted to their distant force constants.", "Its third- and fourth-order constants were fitted to the forces in small, randomly shaken supercells, in r²SCAN and in PBEsol. HSE06 has no fit of its own. It takes r²SCAN's, with the third order multiplied by 0.99, the ratio of the two methods' cubic forces in one shaken supercell.", "The conductivity is the lattice's alone, with three-phonon, four-phonon and natural isotope scattering, and is a mean over directions unless one is named. Relaxation times were summed over a mesh of 10,625 wavevectors, except in the three lowest branches, which our own script summed over 6,000 distinct ones that crowd towards Γ. There the three- and four-phonon rates are interpolated, with the three-phonon ones near Γ calculated on meshes two and four times as fine. For longer waves than were calculated, both are taken to fall as the square of the frequency. What the full solution of the Boltzmann equation adds to the relaxation times' result was taken from a mesh of 2,025 wavevectors, and the tunnelling between branches was added."], "known_error": "This method missed our pass mark against measurements at 300 K. For 11 impurities that give few free carriers, r²SCAN's added thermal resistivity is typically off by a factor of 1.6, either way, where the mark was 1.5. The worst three are off by 2.5 to 3, and the conductivity itself typically by 22%. Of 21 pairs of their samples that differ clearly, 15 are in the right order. A twelfth impurity gave no result. It's much worse for dopants that give free carriers. For five in Si, 3C-SiC and GaN, the measured added resistivity is typically four times r²SCAN's, and can be far more, probably because the carriers' own scattering is left out. So these values aren't those of a crystal with that many free carriers. The change in the force constants is cut off beyond the nearest atoms, in every method alike. Against r²SCAN's own forces for a frozen sound wave, on ten dopants, that put the bonds' part of the scattering off by about 10% in the middle of the acoustic band, and by a typical factor of 1.5 (2.7 at worst) at the lowest frequencies tested, either way. Against published calculations of 12 defects, r²SCAN's added resistivity is within 40% for nine. For three shallow dopants it's about two to four times smaller than theirs, which we haven't explained."}, "results": {"r²SCAN": {"mean_conductivity_at_300_K_without_free_carriers_W_per_m_K": {"pure": 339, "1e17 per cm³": 337, "1e18 per cm³": 321, "1e19 per cm³": 231, "1e20 per cm³": 92.4, "1e21 per cm³": 27.0}, "defects_per_cm3_that_lower_it_by": {"a tenth": 2e+18, "half": 2.6e+19}, "with_1e20_defects_per_cm3": {"fall_at_300_K_percent": 73, "added_thermal_resistivity_at_300_K_m_K_per_kW": 7.9, "conductivity_at_300_K_with_part_of_the_scattering_W_per_m_K": {"the change of mass alone": 338, "the change of the bonds alone": 92.1}, "other_conductivities_W_per_m_K": {"across c, at 300 K": {"pure": 347, "with_defects": 92.2}, "along c, at 300 K": {"pure": 324, "with_defects": 92.9}, "at 200 K": {"pure": 724, "with_defects": 125}, "at 400 K": {"pure": 219, "with_defects": 76.0}, "at 600 K": {"pure": 129, "with_defects": 58.1}, "with boundaries that limit free paths to 20 nm, at 300 K": {"pure": 36.8, "with_defects": 20.2}, "with boundaries that limit free paths to 100 nm, at 300 K": {"pure": 103, "with_defects": 33.9}, "with boundaries that limit free paths to 1000 nm, at 300 K": {"pure": 227, "with_defects": 53.7}}, "below_which_half_of_the_heat_is_carried_by_relaxation_times_at_300_K": {"frequency_THz": {"pure": 5.4}, "free_path_nm": {"pure": 280}}, "mean_scattering_rates_of_phonons_at_300_K_per_ns": {"2 THz": {"by_the_defects": 2.8, "by_their_mass_alone": 0.0006, "by_their_bonds_alone": 2.8, "in_the_pure_crystal": 3.2}, "3 THz": {"by_the_defects": 17, "by_their_mass_alone": 0.003, "by_their_bonds_alone": 17, "in_the_pure_crystal": 7.0}, "4 THz": {"by_the_defects": 72, "by_their_mass_alone": 0.0094, "by_their_bonds_alone": 75, "in_the_pure_crystal": 13}, "6 THz": {"by_the_defects": 400, "by_their_mass_alone": 0.051, "by_their_bonds_alone": 400, "in_the_pure_crystal": 32}, "8 THz": {"by_the_defects": 300, "by_their_mass_alone": 0.25, "by_their_bonds_alone": 300, "in_the_pure_crystal": 63}, "12 THz": {"by_the_defects": 270, "by_their_mass_alone": 0.16, "by_their_bonds_alone": 270, "in_the_pure_crystal": 150}}}, "lowest_resonance": {"frequency_THz": 5.1}, "the_guest's_neighbours": [{"to": "1 N", "distance_Å": 1.2, "stretching_constant_eV_per_Å2": 84.4}, {"to": "1 Al", "distance_Å": 2.0, "stretching_constant_eV_per_Å2": 8.3}, {"to": "1 Al", "distance_Å": 2.38}, {"to": "2 Al", "distance_Å": 3.12, "stretching_constant_eV_per_Å2": -0.4}, {"to": "1 Al", "distance_Å": 4.32, "stretching_constant_eV_per_Å2": 0.0}], "N's_neighbours_in_the_pure_crystal": [{"to": "3 Al", "distance_Å": 1.89, "stretching_constant_eV_per_Å2": 9.0}, {"to": "1 Al", "distance_Å": 1.9, "stretching_constant_eV_per_Å2": 8.2}], "principal_stiffnesses_against_moving_that_atom_alone_eV_per_Å2": {"C": [4.0, 6.8, 92.2], "N in the pure crystal": [21.3, 22.4, 22.4]}}, "HSE06": {"mean_conductivity_at_300_K_without_free_carriers_W_per_m_K": {"pure": 334, "1e17 per cm³": 332, "1e18 per cm³": 316, "1e19 per cm³": 227, "1e20 per cm³": 90.5, "1e21 per cm³": 26.2}, "defects_per_cm3_that_lower_it_by": {"a tenth": 2e+18, "half": 2.6e+19}, "with_1e20_defects_per_cm3": {"fall_at_300_K_percent": 73, "added_thermal_resistivity_at_300_K_m_K_per_kW": 8.1, "conductivity_at_300_K_with_part_of_the_scattering_W_per_m_K": {"the change of mass alone": 333, "the change of the bonds alone": 90.2}, "other_conductivities_W_per_m_K": {"across c, at 300 K": {"pure": 342, "with_defects": 90.2}, "along c, at 300 K": {"pure": 320, "with_defects": 91.3}, "at 200 K": {"pure": 712, "with_defects": 122}, "at 400 K": {"pure": 216, "with_defects": 74.8}, "at 600 K": {"pure": 127, "with_defects": 57.2}, "with boundaries that limit free paths to 20 nm, at 300 K": {"pure": 36.8, "with_defects": 20.1}, "with boundaries that limit free paths to 100 nm, at 300 K": {"pure": 102, "with_defects": 33.6}, "with boundaries that limit free paths to 1000 nm, at 300 K": {"pure": 224, "with_defects": 52.9}}, "below_which_half_of_the_heat_is_carried_by_relaxation_times_at_300_K": {"frequency_THz": {"pure": 5.3}, "free_path_nm": {"pure": 280}}, "mean_scattering_rates_of_phonons_at_300_K_per_ns": {"2 THz": {"by_the_defects": 3.1, "by_their_mass_alone": 0.00061, "by_their_bonds_alone": 3.1, "in_the_pure_crystal": 3.3}, "3 THz": {"by_the_defects": 18, "by_their_mass_alone": 0.003, "by_their_bonds_alone": 19, "in_the_pure_crystal": 7.1}, "4 THz": {"by_the_defects": 78, "by_their_mass_alone": 0.0095, "by_their_bonds_alone": 81, "in_the_pure_crystal": 14}, "6 THz": {"by_the_defects": 420, "by_their_mass_alone": 0.052, "by_their_bonds_alone": 420, "in_the_pure_crystal": 32}, "8 THz": {"by_the_defects": 300, "by_their_mass_alone": 0.25, "by_their_bonds_alone": 300, "in_the_pure_crystal": 65}, "12 THz": {"by_the_defects": 270, "by_their_mass_alone": 0.16, "by_their_bonds_alone": 270, "in_the_pure_crystal": 150}}}, "lowest_resonance": {"frequency_THz": 5.1}, "the_guest's_neighbours": [{"to": "1 N", "distance_Å": 1.19, "stretching_constant_eV_per_Å2": 92.7}, {"to": "1 Al", "distance_Å": 2.02, "stretching_constant_eV_per_Å2": 8.2}, {"to": "1 Al"}, {"to": "2 Al", "distance_Å": 3.07, "stretching_constant_eV_per_Å2": -0.2}, {"to": "1 Al", "stretching_constant_eV_per_Å2": 0.2}], "N's_neighbours_in_the_pure_crystal": [{"to": "3 Al", "distance_Å": 1.89, "stretching_constant_eV_per_Å2": 8.8}, {"to": "1 Al", "distance_Å": 1.9, "stretching_constant_eV_per_Å2": 7.9}], "principal_stiffnesses_against_moving_that_atom_alone_eV_per_Å2": {"C": [4.0, 6.6, 103], "N in the pure crystal": [21.2, 22.4, 22.4]}}, "PBEsol": {"mean_conductivity_at_300_K_without_free_carriers_W_per_m_K": {"pure": 308, "1e17 per cm³": 306, "1e18 per cm³": 291, "1e19 per cm³": 206, "1e20 per cm³": 80.1, "1e21 per cm³": 23.2}, "defects_per_cm3_that_lower_it_by": {"a tenth": 1.9e+18, "half": 2.4e+19}, "with_1e20_defects_per_cm3": {"fall_at_300_K_percent": 74, "added_thermal_resistivity_at_300_K_m_K_per_kW": 9.2, "conductivity_at_300_K_with_part_of_the_scattering_W_per_m_K": {"the change of mass alone": 307, "the change of the bonds alone": 79.8}, "other_conductivities_W_per_m_K": {"across c, at 300 K": {"pure": 314, "with_defects": 79.8}, "along c, at 300 K": {"pure": 297, "with_defects": 80.8}, "at 200 K": {"pure": 644, "with_defects": 105}, "at 400 K": {"pure": 201, "with_defects": 66.8}, "at 600 K": {"pure": 118, "with_defects": 51.7}, "with boundaries that limit free paths to 20 nm, at 300 K": {"pure": 35.5, "with_defects": 19.4}, "with boundaries that limit free paths to 100 nm, at 300 K": {"pure": 97.6, "with_defects": 31.8}, "with boundaries that limit free paths to 1000 nm, at 300 K": {"pure": 211, "with_defects": 48.7}}, "below_which_half_of_the_heat_is_carried_by_relaxation_times_at_300_K": {"frequency_THz": {"pure": 5.2}, "free_path_nm": {"pure": 260}}, "mean_scattering_rates_of_phonons_at_300_K_per_ns": {"2 THz": {"by_the_defects": 4.0, "by_their_mass_alone": 0.0007, "by_their_bonds_alone": 4.0}, "3 THz": {"by_the_defects": 25, "by_their_mass_alone": 0.0035, "by_their_bonds_alone": 25, "in_the_pure_crystal": 7.8}, "4 THz": {"by_the_defects": 120, "by_their_mass_alone": 0.011, "by_their_bonds_alone": 130, "in_the_pure_crystal": 15}, "6 THz": {"by_the_defects": 410, "by_their_mass_alone": 0.066, "by_their_bonds_alone": 410, "in_the_pure_crystal": 36}, "8 THz": {"by_the_defects": 300, "by_their_mass_alone": 0.25, "by_their_bonds_alone": 300, "in_the_pure_crystal": 70}, "12 THz": {"by_the_defects": 250, "by_their_mass_alone": 0.16, "by_their_bonds_alone": 250, "in_the_pure_crystal": 180}}}, "lowest_resonance": {"frequency_THz": 4.7}, "the_guest's_neighbours": [{"to": "1 N", "distance_Å": 1.21, "stretching_constant_eV_per_Å2": 76.1}, {"to": "1 Al", "distance_Å": 2.0, "stretching_constant_eV_per_Å2": 8.3}, {"to": "1 Al"}, {"to": "2 Al", "distance_Å": 3.03, "stretching_constant_eV_per_Å2": -0.4}, {"to": "1 Al", "stretching_constant_eV_per_Å2": 0.2}], "N's_neighbours_in_the_pure_crystal": [{"to": "3 Al", "distance_Å": 1.89, "stretching_constant_eV_per_Å2": 8.8}, {"to": "1 Al", "distance_Å": 1.9, "stretching_constant_eV_per_Å2": 7.9}], "principal_stiffnesses_against_moving_that_atom_alone_eV_per_Å2": {"C": [3.1, 6.2, 86.1], "N in the pure crystal": [19.9, 21.1, 21.1]}}}, "structure": {"host": {"cell_in_Å": {"r²SCAN": {"a": 3.105, "c": 4.976}, "HSE06": {"a": 3.104, "c": 4.975}, "PBEsol": {"a": 3.113, "c": 4.982}}, "sites_in_r²SCAN": [["Al", "2b", 0.3333, 0.6667, 0.0017], ["N", "2b", 0.3333, 0.6667, 0.3833]], "starting_structure": "a measured one from the Crystallography Open Database"}, "the_guest's_place_in_r²SCAN_as_fractions_of_the_cell": [0.569, 0.431, 0.678], "nearby_atoms_in_r²SCAN_in_Å_from_the_guest_with_x_along_a_and_y_in_the_plane_of_a_and_b": [["C", 0.0, 0.0, 0.0], ["N", 0.42, -0.24, 1.1], ["Al", 0.66, -0.38, -1.85], ["Al", -1.37, 0.79, 1.78], ["N", 0.46, -2.14, -1.57], ["N", 2.08, 0.68, -1.57], ["N", -1.12, 2.45, 1.05], ["Al", 0.45, -2.27, 1.73], ["Al", 2.19, 0.74, 1.73], ["N", -2.68, -0.26, 1.05], ["Al", -1.1, 2.82, -0.74], ["Al", -3.0, -0.46, -0.74], ["Al", 2.03, 2.44, -0.88], ["N", 1.99, 2.42, 1.02], ["Al", -1.1, -2.98, -0.88], ["N", -1.1, -2.94, 1.02]]}, "notes": {"on all the methods": ["These values are for this defect alone, spread at random, with no clusters or precipitates. The higher concentrations may be far more than the crystal can dissolve.", "A charged defect comes with free carriers or with other defects that balance its charge, and their own scattering is left out, as is any heat that carriers conduct. For a shallow dopant, the free carriers can scatter more than the dopant does.", "The charge's pull on the ions is included only within the supercell. In 16 tests in r²SCAN, carrying it on to 11 Å by Coulomb's law typically raised the added resistivity by about 10% (from −4 to +21%), so it's probably a little low here, unless other charges screen that pull. The rates at the lowest frequencies typically rose by half, and at most nearly threefold, while some others fell. In 56 more tests it moved the lowest resonance by over 10% in about a tenth, and at most by a factor of two.", "In r²SCAN the guest has moved 1.9 Å off the site of the N that it replaces, so it isn't a plain substitution, and is more like an interstitial beside a vacancy.", "Spin–orbit coupling is left out.", "In r²SCAN, the added resistivity at 1e20 per cm³ changes by 2.4% without the finest mesh of wavevectors, by relaxation times, and by 0.21% if the second neighbours' own force constants come from the strain alone.", "The pure crystal's own force constants and scattering rates were calculated once beforehand, in 203 core-hours, which the runs below leave out.", "VASP prints its BRMIX warning once in a charged cell's first, rough run, since that starts from neutral atoms' density. That one is harmless."], "on r²SCAN": ["Left free, it lost some of the symmetry of r²SCAN's structure in the small supercell, but gained under 1 meV by that. The single k-point lacks that symmetry too and is the likely cause, so it was relaxed again with the symmetry held, and that is the structure used."], "on HSE06": ["Force constants that should be equal differ from their mean by up to 0.68 eV/Å², or 3.1% of a host atom's stiffness, so they are rough."]}, "run_times": ["r²SCAN relaxation in VASP, 5 runs (72 to 192 atoms): 418 to 1,670 s each on 32 vCPUs (AMD EPYC, Intel Xeon).", "r²SCAN relaxation in VASP (72 atoms): 77 s on 16 vCPUs (Intel Xeon).", "r²SCAN force constants in VASP, 2 runs (72 atoms): 471 to 1,956 s each on 16 vCPUs (Intel Xeon).", "the change in the force constants, and the supercell's stability, 8 runs: 2 to 3 s each on 4 vCPUs (AMD EPYC, Intel Xeon).", "r²SCAN force constants in VASP, 7 runs (192 atoms): 1,555 to 2,248 s each on 32 vCPUs (AMD EPYC, Intel Xeon).", "the T-matrix, and the Boltzmann equation in phono3py, 3 runs: 200 to 331 s each on 16 vCPUs (AMD EPYC, Intel Xeon).", "the scattering's phase shifts, for any resonances, 3 runs: 64 to 96 s each on 16 vCPUs (AMD EPYC, Intel Xeon).", "HSE06 relaxation in VASP (72 atoms): 525 s on 16 vCPUs (AMD EPYC).", "HSE06 force constants in VASP, 3 runs (72 atoms): 1,432 to 2,174 s each on 16 vCPUs (AMD EPYC).", "PBEsol relaxation in VASP (72 atoms): 243 s on 16 vCPUs (AMD EPYC).", "PBEsol force constants in VASP (72 atoms): 1,106 s on 16 vCPUs (AMD EPYC)."]}